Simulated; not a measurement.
{"formula": "AgZnGaSe3", "space_group": "Cm", "property": "quasiparticle band gap", "method": {"name": "G₀W₀ from r²SCAN with the DFT code's correction for the incomplete basis, without phonons or spin–orbit coupling, but for the values that name the coupling", "program": "The DFT code, with the basis correction from", "known_error": "In our tests on 29 compounds of Ag, G₀W₀ from r²SCAN with the basis correction and the self-energy's diagonal alone missed 16 measured band gaps by 0.2 eV on average (by 7% in the median) and by 0.4 at worst, and was too wide in 4 and too narrow in 12. It lay from 0.27 eV below to 0.70 eV above the 13 measured optical gaps, which excitons can lower, and differed from them by 9% in the median. Spin–orbit coupling was included in those tests."}, "notes": ["For the gap with spin–orbit coupling, each band edge is moved as the coupling moves it in r²SCAN.", "Coordinates of k are in the reciprocal axes of the conventional cell."], "caution": "Some of these results are doubtful; see the notes after them.", "values": {"band_gap_eV": 1.43, "gap_type": "indirect, but nearly direct", "valence_top_at": "zone-boundary point k = (1, 0, 0)", "conduction_bottom_at": "Γ", "least_direct_gap_eV": 1.46, "least_direct_gap_at": "Γ", "numerical_error_eV": 0.25, "quasiparticle_weight_at_valence_top": 0.77, "quasiparticle_weight_at_conduction_bottom": 0.8, "gap_between_the_same_states_in_r²SCAN_eV": 0.58, "gap_between_the_same_states_with_bare_exchange_eV": 6.8, "band_gap_with_spin_orbit_eV": 1.43, "least_direct_gap_with_spin_orbit_eV": 1.44}, "structure": {"cell": {"a": 13.524, "b": 3.984, "c": 5.9, "beta": 116.03}, "sites": [["Ag", "2a", 0, 0, 0], ["Zn", "2a", 0.3318, 0, 0.345], ["Ga", "2a", 0.6635, 0, 0.6589], ["Se", "2a", 0.1752, 0, 0.9169], ["Se", "2a", 0.4972, 0, 0.2873], ["Se", "2a", 0.8212, 0, 0.5713]], "relaxed_in": "r²SCAN+rVV10", "starting_structure": "a calculated one, made by putting other elements into a structure from the Materials Project or the Crystallography Open Database and relaxing it with the learned potential PET-OMat"}, "ground_state": {"method": "r²SCAN+rVV10", "program": "dft", "energy_above_hull_meV_per_atom": 21, "band_gap_eV": 0.55, "magnetic_order": "none"}, "notes_on_the_results": {"notes": ["G₀W₀ starts from r²SCAN without rVV10, whose gap on this structure is 0.58 eV.", "Other k-points, in another valley or along a flat band, lie so near an edge in energy that whether the gap is direct is too close to tell. Taken at face value, the valence band is 0.02 eV lower at a point near k = (0.33, 0, 0) than at the zone-boundary point k = (1, 0, 0).", "On 288 k-points, with the screening and the empty bands cut off at 100 eV, G₀W₀'s gap is an unconverged 1.21 eV between the final edge states. Extrapolating the mesh, from 72 and 288 points, changes that by +0.03 eV. The DFT code's own correction for the incomplete basis, taken from two further runs on 72 k-points, one without it and one with it and with the program's own choice of bands and screening cutoff, changes it by +0.19 eV. The numerical error is about ±0.25 eV, mostly from the basis. The basis's share of that error isn't measured for this crystal, but is taken as 40% of the correction, and at least 0.25 eV.", "The compact d levels of Ag and Zn converge very slowly with the basis in GW, so where they form a band edge, the gap rests on the DFT code's correction for that basis, and may be off by a few tenths of an eV. Its accuracy isn't established for Zn, where the error may be larger.", "Spin–orbit coupling changes r²SCAN's gap by under 0.02 eV.", "As is usual, this G₀W₀ takes only the self-energy's diagonal, and linearises the quasiparticle equation. The weights Z are from the runs without the basis correction.", "The DFT code gives the quasiparticle levels and their correction for the basis, and our own scripts extrapolate them in k-points and interpolate them onto a denser mesh of k-points."]}, "run_times": {"this_property": ["G₀W₀@r²SCAN quasiparticle energies with their ground state, 2 runs (6 atoms, 370 bands, 100 eV screening cutoff): 23 s (48 k-points) and 29 s (72 k-points) on 16 vCPUs.", "G₀W₀@r²SCAN quasiparticle energies with their ground state (6 atoms, 288 k-points, 370 bands, 100 eV screening cutoff): 3.5 min on 60 vCPUs (AMD EPYC).", "r²SCAN+rVV10 single point with band energies, 2 runs (6 atoms, 160 k-points): 11 s (bands at 74 k-points) and 13 s (bands at 27 k-points) on 4 vCPUs.", "G₀W₀@r²SCAN quasiparticle energies without the basis correction, with their ground state (6 atoms, 72 k-points, 370 bands, 100 eV screening cutoff): 2.3 min on 4 vCPUs (Intel Xeon).", "G₀W₀@r²SCAN quasiparticle energies with the basis correction, with their ground state (6 atoms, 72 k-points, 243 bands, 100 eV screening cutoff): 2.3 min on 4 vCPUs (Intel Xeon).", "r²SCAN single point, 2 runs (6 atoms): 28 s (64 k-points) and 31 s (315 k-points) on 4 vCPUs (Intel Xeon).", "r²SCAN single point with band energies, 2 runs (6 atoms, 160 k-points): 16 s (bands at 10 k-points) and 19 s (bands at 283 k-points) on 4 vCPUs.", "r²SCAN+SOC single point with band energies (6 atoms, 120 k-points, with a search for the band edges over many further k-points): 14 s on 16 vCPUs (AMD EPYC).", "Together these used 4.2 vCPU-hours."]}}